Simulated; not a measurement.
{"formula": "K4Pa3NpSe8", "space_group": "R-3m", "property": "Bader charges", "method": {"name": "r²SCAN+rVV10, with Bader's analysis of the density", "program": "our DFT code", "known_error": "In our tests on over 100 crystals, our DFT code's and VASP's mean charges of an element differed by 0.01 e in the median, and by about 0.3 e at most, in perchlorates, where our DFT code's match a calculation with all the electrons."}, "notes": ["A Bader charge is not an oxidation state: in a salt it's usually smaller, and in an alloy it also counts how the atoms share the space.", "Our own script averages the atoms' charges, and gives any maximum of the density on a bond between two like atoms of a non-metal or metalloid to those atoms.", "The values leave out spin–orbit coupling.", "The remaining notes are on the crystal's structure and ground state.", "Few compounds of Pa have been made, so a missing competing phase is likelier than usual.", "A partly filled 5f shell has several states in r²SCAN, and a calculation can end in one that is up to 0.1 eV per atom above the lowest, with another gap and another ranking of the magnetic orders.", "The ground state's moments on protactinium and neptunium are the spins alone, without the orbital moments that spin–orbit coupling brings. The real moments on protactinium and neptunium, and their order, may be quite different, or they may vanish.", "r²SCAN puts the filled 5f levels of protactinium and neptunium too high and the empty ones too low, so the real gap may be much wider than r²SCAN's.", "r²SCAN+rVV10 can choose the wrong magnetic order, or give one to a crystal that really has none."], "caution": "The crystal's structure or ground state is in some doubt; see the notes after the results.", "structure": {"cell": {"a": 8.385, "c": 23.045}, "sites": [["K", "3a", 0, 0, 0], ["K", "9e", 0.5, 0, 0], ["Pa", "9d", 0.5, 0, 0.5], ["Np", "3b", 0, 0, 0.5], ["Se", "6c", 0, 0, 0.2394], ["Se", "18h", 0.1663, 0.8337, 0.0949]], "relaxed_in": "r²SCAN+rVV10", "starting_structure": "a calculated one from the Alexandria database"}, "values": {"mean_charges_e": {"K": 0.79, "Pa": 1.87, "Np": 1.75, "Se": -1.32}, "mean_basin_volumes_Å3": {"K": 21.0, "Pa": 23.1, "Np": 22.1, "Se": 36.6}}, "ground_state": {"method": "r²SCAN+rVV10", "program": "our DFT code", "energy_above_hull_meV_per_atom": 30, "magnetic_order": "antiferromagnetic"}, "notes_on_the_results": {"notes": ["The remaining notes are on the crystal's structure and ground state.", "The ground state's band edges weren't searched for again with spin–orbit coupling, so its gap with that may be too wide."]}, "run_times": {"this_property": ["Our DFT code, r²SCAN+rVV10 single point with Bader charges (32 atoms, 49 k-points, spin-polarised): 2.2 min on 16 vCPUs (AMD EPYC)."]}}